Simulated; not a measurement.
{"formula": "Fe3RuIr4", "space_group": "Pmma", "property": "electric field gradients and quadrupole couplings", "method": {"name": "r²SCAN", "program": "dft", "known_error": "These runs use the DFT code's usual PAW data, as the ground state did."}, "notes": ["The gradients are for atoms at rest. Vzz is the tensor's principal value of largest size. A coupling is the size of eQVzz/h, for the isotope's tabulated quadrupole moment Q (Stone, IAEA, INDC(NDS)-0833, 2021). A site's number counts its element's sites in the structure's order.", "Spin–orbit coupling is left out, which can move the gradients at and beside Ir. In our tests it moved some heavy elements' by next to nothing, and Bi's in Bi₂Se₃ by over half.", "The gradients are those of the magnetic state, whose order, uneven filling of the orbitals or slight distortion can give a site a gradient or an asymmetry that the structure's symmetry forbids. Where it makes a site's atoms differ, the largest is given. An NQR line leaves out the hyperfine field of that order, which would split it.", "The remaining notes are on the crystal's structure and ground state.", "r²SCAN puts the magnetic metals Cr, Fe and Co too low in energy beside many of their compounds, so one that has been made can seem unstable, most of all where that element is among its competing phases.", "r²SCAN can give a metal moments that are too large, or that the real one lacks, and can choose the wrong order."], "caution": "Some of these results are doubtful; see the notes after them.", "structure": {"cell": {"a": 8.67, "b": 5.442, "c": 4.555}, "sites": [["Fe", "2a", 0, 0, 0], ["Fe", "2e", 0.25, 0, 0.3592], ["Fe", "2f", 0.25, 0.5, 0.3453], ["Ru", "2b", 0, 0.5, 0], ["Ir", "4h", 0, 0.2486, 0.5], ["Ir", "4k", 0.25, 0.2459, 0.8559]], "relaxed_in": "r²SCAN", "starting_structure": "a calculated one from the Alexandria database"}, "values": {"sites": {"Fe1": {"Vzz_1e21_V_per_m2": -2.05, "asymmetry": 0.84}, "Fe2": {"Vzz_1e21_V_per_m2": -0.36, "asymmetry": 0.46}, "Fe3": {"Vzz_1e21_V_per_m2": 0.88, "asymmetry": 0.78}, "Ru": {"Vzz_1e21_V_per_m2": 2.51, "asymmetry": 0.7, "isotope": "101Ru", "quadrupole_coupling_size_MHz": 28.0, "highest_NQR_line_MHz": 7.77}, "Ir1": {"Vzz_1e21_V_per_m2": 9.54, "asymmetry": 0.2, "Vzz_axis": "at 53° to its shortest bond (to Fe)", "isotope": "191Ir", "quadrupole_coupling_size_MHz": 188, "highest_NQR_line_MHz": 94.7}, "Ir2": {"Vzz_1e21_V_per_m2": 6.23, "asymmetry": 0.15, "Vzz_axis": "at 45° to its shortest bond (to Fe)", "isotope": "191Ir", "quadrupole_coupling_size_MHz": 123, "highest_NQR_line_MHz": 61.7}}}, "ground_state": {"method": "r²SCAN", "program": "dft", "energy_above_hull_meV_per_atom": 71, "magnetic_order": "antiferromagnetic", "kind_of_order_is_decided_in_this_method": false}, "notes_on_the_results": {"notes": ["At Ir1, a coarser mesh of k-points changes the gradient by 6%.", "By Löwdin's projections in the DFT code, Ir1's d orbitals hold 8.01 electrons, and dxy + dx²−y² − (dxz + dyz)/2 − dz² is −0.03, with z along the axis of Vzz; Ir2's d orbitals hold 8.00 electrons, and dxy + dx²−y² − (dxz + dyz)/2 − dz² is −0.10, with z along the axis of Vzz. These counts move charge from anions to cations, so they compare only between sites with like neighbours, and to about 0.03 electron. A positive imbalance makes Vzz more positive, but uneven p orbitals, which aren't counted, often outweigh it.", "The gradient at Ir1 and Ir2 is less sure than the known error says.", "At Fe1, Fe2, Fe3 and Ru, a coarser mesh of k-points may change the gradient by up to a quarter, or by 0.04 × 10²¹ V/m² where it is small.", "Where the asymmetry is near 1, Vzz's sign and axis say little.", "The remaining notes are on the crystal's structure and ground state.", "The magnetic order is undecided, since the lowest states are too close to rank with confidence."]}, "run_times": {"this_property": ["r²SCAN single point with electric field gradients (32 atoms, 224 k-points, spin-polarised): 4.3 min on 16 vCPUs (Intel Xeon).", "r²SCAN single point with electric field gradients on a coarser k-mesh as a check (32 atoms, 128 k-points, spin-polarised): 3.4 min on 16 vCPUs (Intel Xeon).", "r²SCAN single point (32 atoms, 224 k-points, spin-polarised): 2.5 min on 16 vCPUs (Intel Xeon).", "Together these used 2.7 vCPU-hours."]}}